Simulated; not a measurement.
{"formula": "Zn4BeS5", "space_group": "I-4m2", "property": "Seebeck coefficient against doping and temperature", "of": {"carriers": "electrons"}, "method": {"name": "Boltzmann equation at a constant relaxation time, on r²SCAN's bands with spin–orbit coupling", "program": "The DFT code and BoltzTraP2 26.3.1", "known_error": "In our only tests with gaps over 1 eV in r²SCAN, on three oxides and TiCoSb, whose gaps reach 2.2 eV, it fell short of all 14 measured coefficients, typically by a third. Our checks add no k-points between the lines that a note describes, so a value can occasionally be off by several times what they show, above all where many bands cross near an edge, as in a supercell."}, "notes": ["Each mass is that of one parabolic band with as many electrons and the same conductivity or Seebeck coefficient.", "The values without an axis are for grains of all orientations side by side.", "While one sign of carrier conducts, the coefficient depends on how the relaxation time changes with energy, and not on its length. The second set of values has scattering in proportion to the density of states, which in doped crystals missed measurements by more, nearly always falling short, and sometimes had the wrong sign.", "Doping only moves the Fermi level in the static crystal's bands, which is crude at 10²¹ per cm³. Phonon drag and polarons are left out, and whether the crystal can be so doped or so heated isn't calculated.", "The remaining notes are on the crystal's structure and ground state.", "The gap in r²SCAN is typically 20 to 30% too narrow, by our tests."], "caution": "Some of these results are doubtful; see the notes after them.", "structure": {"cell": {"a": 3.726, "c": 26.625}, "sites": [["Zn", "4e", 0, 0, 0.1981], ["Zn", "4e", 0, 0, 0.4057], ["Be", "2a", 0, 0, 0], ["S", "2c", 0, 0.5, 0.25], ["S", "4f", 0, 0.5, 0.042], ["S", "4f", 0, 0.5, 0.6462]], "relaxed_in": "r²SCAN", "starting_structure": "a calculated one, made by putting other elements into a structure from the Materials Project or the Crystallography Open Database and relaxing it with the learned potential PET-OMat"}, "values": {"net_doping_per_cm3": [1e+18, 1e+19, 1e+20, 1e+21], "seebeck_coefficient_microvolt_per_K": {"300 K": [-310, -134, -37, null], "600 K": [-402, -212, -78, null], "900 K": [-464, -272, -123, null]}, "seebeck_coefficient_with_scattering_by_density_of_states_microvolt_per_K": {"300 K": [-263, -94, -1, null], "600 K": [-346, -158, -19, null], "900 K": [-396, -202, -42, null]}, "seebeck_coefficient_by_axis_microvolt_per_K": {"a": {"300 K": [-311, -135, -44, null], "600 K": [-407, -218, -88, null], "900 K": [-474, -282, -134, null]}, "c": {"300 K": [-307, -130, -12, null], "600 K": [-389, -197, -36, null], "900 K": [-436, -242, -79, null]}}, "conductivity_over_relaxation_time_1e18_per_ohm_m_s": {"300 K": [0.11, 1.1, 8.3, null], "600 K": [0.1, 1.0, 7.9, null], "900 K": [0.093, 0.91, 7.4, null]}, "conductivity_over_relaxation_time_by_axis_1e18_per_ohm_m_s": {"a": {"300 K": [0.12, 1.2, 9.7, null], "600 K": [0.11, 1.1, 9.5, null], "900 K": [0.1, 1.0, 9.0, null]}, "c": {"300 K": [0.1, 0.95, 5.4, null], "600 K": [0.088, 0.83, 4.8, null], "900 K": [0.072, 0.68, 4.2, null]}}, "fermi_level_above_the_conduction_band_bottom_eV": {"300 K": [-0.02, 0.06, 0.28, null], "600 K": [-0.11, 0.02, 0.26, null], "900 K": [-0.22, -0.03, 0.23, null]}, "conductivity_mass_in_electron_masses": {"300 K": [0.25, 0.26, 0.34, null], "600 K": [0.27, 0.28, 0.36, null], "900 K": [0.3, 0.31, 0.38, null]}, "seebeck_mass_in_electron_masses": {"300 K": [0.24, 0.24, 0.27, null], "600 K": [0.25, 0.25, 0.29, null], "900 K": [0.27, 0.27, 0.34, null]}, "highest_power_factor_over_relaxation_time_1e10_W_per_m_K2_s": {"300 K": 2.6, "600 K": 10, "900 K": 22}, "doping_at_that_power_factor_per_cm3": {"300 K": 4e+20, "600 K": 4e+20, "900 K": 5e+20}, "seebeck_coefficient_at_that_power_factor_microvolt_per_K": {"300 K": -35, "600 K": -67, "900 K": -95}, "with_a_coefficient_of_at_least_100_microvolt_per_K": {"highest_power_factor_over_relaxation_time_1e10_W_per_m_K2_s": {"300 K": 1.9, "600 K": 5.2, "900 K": 17}, "doping_at_that_power_factor_per_cm3": {"300 K": 1e+19, "600 K": 3e+19, "900 K": 3e+20}, "seebeck_coefficient_at_that_power_factor_microvolt_per_K": {"300 K": -136, "600 K": -137, "900 K": -100}}, "gap_of_these_bands_eV": 3.08}, "ground_state": {"method": "r²SCAN", "program": "dft", "energy_above_hull_meV_per_atom": 22, "magnetic_order": "none"}, "notes_on_the_results": {"notes": ["The bands have a gap of 3.08 eV, against a gap of 3.10 eV without spin–orbit coupling.", "The sums count the calculated bands' states within 1.2 eV of the band edges, with BoltzTraP2's limit on the Fermi function's argument (fd._FD_XMAX) set to 60. For the second set, our script finds the mean squared velocity at each energy in bins of 0.005 meV, on up to eight randomly shifted k-meshes.", "BoltzTraP2 interpolated the bands from 390 k-points that symmetry leaves distinct, and misses further points near the edges by about 1 meV. The crystal's lattice planes lie up to 13.3 Å apart, so each k-point near a band edge was put on a line of 16 across the zone, at right angles to those planes. As a check, the sums were repeated with lines of half as many, and with a Fourier series that is smoother from one line to the next, each time with other random shifts. That changes the given tables of Seebeck coefficients and conductivities by 3% or less, with a coefficient's size taken as at least 86 μV/K and at most 500.", "A null Seebeck coefficient at one doping is where the Fermi level would lie over 0.5 eV beyond the gap, which wasn't calculated.", "The highest power factor is sought among the dopings of 10¹⁷ to 10²¹ per cm³ that give the coefficient the carriers' own sign, and leave the Fermi level within 0.5 eV of the gap. At 300, 600 and 900 K it is still rising at one of those limits. At 300, 600 and 900 K its coefficient is under 100 μV/K in size, so the carriers' own conduction of heat would leave a poor thermoelectric."]}, "run_times": {"this_property": ["r²SCAN+SOC single point with band energies, 3 runs (10 atoms, 49 k-points): from 12 s (bands at 30 k-points) to 21 s (bands at 65 k-points) on 16 vCPUs (AMD EPYC), summing to 49 s.", "r²SCAN+SOC single point with band energies, 2 runs (10 atoms, 49 k-points, bands at 146 k-points): 76 s to 3.5 min each on 4 vCPUs.", "BoltzTraP2, band interpolation and Boltzmann transport, 3 runs (10 atoms, 22 bands): from 30 s (212 irreducible k-points) to 43 s (390 irreducible k-points) on 4 vCPUs (Intel Xeon), summing to 1.9 min.", "Together these used 40 vCPU-minutes."]}}